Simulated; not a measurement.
{"formula": "Zn2V2O7", "space_group": "C2/c", "property": "Seebeck coefficient against doping and temperature", "of": {"carriers": "holes"}, "method": {"name": "Boltzmann equation at a constant relaxation time, on r²SCAN's bands with spin–orbit coupling", "program": "The DFT code and BoltzTraP2 26.3.1", "known_error": "In our only tests with gaps over 1 eV in r²SCAN, on three oxides and TiCoSb, whose gaps reach 2.2 eV, it fell short of all 14 measured coefficients, typically by a third. Our checks add no k-points between the lines that a note describes, so a value can occasionally be off by several times what they show, above all where many bands cross near an edge, as in a supercell."}, "notes": ["Each mass is that of one parabolic band with as many holes and the same conductivity or Seebeck coefficient.", "The values without an axis are for grains of all orientations side by side. In so low a symmetry the axes are the conductivity's principal ones, which are found anew at each doping and temperature.", "While one sign of carrier conducts, the coefficient depends on how the relaxation time changes with energy, and not on its length. The second set of values has scattering in proportion to the density of states, which in doped crystals missed measurements by more, nearly always falling short, and sometimes had the wrong sign.", "The highest power factor is sought among the dopings of 10¹⁷ to 10²¹ per cm³ that give the coefficient the carriers' own sign, and leave the Fermi level within 0.5 eV of the gap.", "Doping only moves the Fermi level in the static crystal's bands, which is crude at 10²¹ per cm³. Phonon drag and polarons are left out, and whether the crystal can be so doped or so heated isn't calculated.", "The remaining notes are on the crystal's structure and ground state.", "In our tests on thirteen oxides of pentavalent V, the gap in r²SCAN was from 13% narrower than the measured one to 30% wider, and more often wider."], "values": {"net_doping_per_cm3": [1e+18, 1e+19, 1e+20, 1e+21], "seebeck_coefficient_microvolt_per_K": {"300 K": [649, 451, 257, 93], "600 K": [725, 527, 329, 137], "900 K": [761, 563, 364, 168]}, "seebeck_coefficient_with_scattering_by_density_of_states_microvolt_per_K": {"300 K": [599, 401, 207, 57], "600 K": [680, 482, 285, 101], "900 K": [722, 524, 326, 132]}, "seebeck_coefficient_by_axis_microvolt_per_K": {"best conducting": {"300 K": [648, 450, 257, 92], "600 K": [722, 524, 326, 132], "900 K": [754, 556, 358, 159]}, "second": {"300 K": [627, 429, 233, 131], "600 K": [695, 497, 299, 175], "900 K": [804, 605, 407, 207]}, "third": {"300 K": [701, 503, 308, 58], "600 K": [772, 574, 375, 110], "900 K": [742, 543, 346, 155]}}, "conductivity_over_relaxation_time_1e18_per_ohm_m_s": {"300 K": [0.013, 0.13, 1.2, 11], "600 K": [0.01, 0.1, 1.0, 8.9], "900 K": [0.008, 0.08, 0.79, 7.0]}, "conductivity_over_relaxation_time_by_axis_1e18_per_ohm_m_s": {"best conducting": {"300 K": [0.027, 0.27, 2.7, 23], "600 K": [0.022, 0.22, 2.2, 19], "900 K": [0.017, 0.17, 1.6, 14]}, "second": {"300 K": [0.0072, 0.072, 0.69, 4.7], "600 K": [0.0047, 0.047, 0.46, 4.5], "900 K": [0.0041, 0.041, 0.41, 4.0]}, "third": {"300 K": [0.0034, 0.034, 0.36, 4.6], "600 K": [0.0042, 0.042, 0.43, 3.4], "900 K": [0.0033, 0.033, 0.32, 2.6]}}, "fermi_level_below_the_valence_band_top_eV": {"300 K": [-0.13, -0.07, -0.01, 0.09], "600 K": [-0.32, -0.2, -0.08, 0.07], "900 K": [-0.54, -0.36, -0.18, 0.02]}, "conductivity_mass_in_electron_masses": {"300 K": [2.2, 2.3, 2.3, 2.6], "600 K": [2.7, 2.7, 2.8, 3.1], "900 K": [3.5, 3.5, 3.6, 4.0]}, "seebeck_mass_in_electron_masses": {"300 K": [3.3, 3.3, 3.3, 3.3], "600 K": [3.0, 3.0, 3.0, 2.7], "900 K": [2.6, 2.6, 2.6, 2.4]}, "highest_power_factor_over_relaxation_time_1e10_W_per_m_K2_s": {"300 K": 11, "600 K": 18, "900 K": 20}, "doping_at_that_power_factor_per_cm3": {"300 K": 4e+20, "600 K": 6e+20, "900 K": 8e+20}, "seebeck_coefficient_at_that_power_factor_microvolt_per_K": {"300 K": 144, "600 K": 181, "900 K": 190}, "gap_of_these_bands_eV": 2.8}, "structure": {"cell": {"a": 7.47, "b": 8.262, "c": 10.1, "beta": 111.62}, "sites": [["Zn", "8f", 0.1773, 0.0744, 0.4791], ["V", "8f", 0.2436, 0.255, 0.7936], ["O", "4e", 0, 0.6879, 0.25], ["O", "8f", 0.1108, 0.096, 0.105], ["O", "8f", 0.2156, 0.2703, 0.3618], ["O", "8f", 0.2169, 0.4163, 0.1143]], "relaxed_in": "r²SCAN", "starting_structure": "a calculated one from the Materials Project"}, "ground_state": {"method": "r²SCAN", "program": "dft", "energy_above_hull_meV_per_atom": 0, "magnetic_order": "none"}, "notes_on_the_results": {"notes": ["The bands have a gap of 2.80 eV, against a gap of 2.80 eV without spin–orbit coupling.", "Within 0.3 eV of their top, the valence bands have maxima at Γ (one valley).", "The sums count the calculated bands' states within 1.2 eV of the band edges, with BoltzTraP2's limit on the Fermi function's argument (fd._FD_XMAX) set to 60. For the second set, our script finds the mean squared velocity at each energy in bins of 0.005 meV, on up to eight randomly shifted k-meshes.", "BoltzTraP2 interpolated the bands from 632 k-points that symmetry leaves distinct, and misses further points near the edges by about 1 meV. The crystal's lattice planes lie up to 9.4 Å apart, so each k-point near a band edge was put on a line of 12 across the zone, at right angles to those planes. As a check, the sums were repeated with lines of half as many, and with a Fourier series that is smoother from one line to the next, each time with other random shifts. That changes the given tables of Seebeck coefficients and conductivities by 1% or less, with a coefficient's size taken as at least 86 μV/K and at most 500."]}, "run_times": {"this_property": ["r²SCAN+SOC single point with band energies, 5 runs (22 atoms, 30 k-points): from 31 s (bands at 44 k-points) to 2.2 min (bands at 202 k-points) on 16 vCPUs, summing to 6.1 min.", "BoltzTraP2, band interpolation and Boltzmann transport, 3 runs (22 atoms, 19 bands): from 20 s (320 irreducible k-points) to 26 s (632 irreducible k-points) on 4 vCPUs (AMD EPYC), summing to 72 s.", "BoltzTraP2, band interpolation and search for valleys (22 atoms, 19 bands, 233 irreducible k-points): 3 s on 4 vCPUs (AMD EPYC).", "Together these used 1.7 vCPU-hours."]}}